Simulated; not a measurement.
{"material": "amorphous GaNbO₄ on GaN", "family": "amorphous insulators on GaN and silicon carbide", "design": {"channel": "GaN", "host": "Nb", "guest": "Ga", "share": 0.5, "nitrogen": 0}, "what": "one cell of amorphous GaNbO₄", "formula": "Ga18Nb18O72", "method": "Quenched from the melt with the learned potential PET-MAD, which also gave the vibrations, and relaxed with its cell in r²SCAN (our DFT code). The gap with vibrations is from one snapshot, so its difference from the gap at rest is noisy. A gap is at Γ. It passes over one filled level for every 20 anions, and up to as many empty ones that are spread over fewer than ten atoms. The number of empty levels that are passed over is 0 in r²SCAN, 0 in HSE06, and in dielectric-dependent PBE0 0 at rest and 2 in the snapshot. So those four gaps may not all end on the same level. With no empty level passed over in each, and the same filled ones, the gaps would be 3.86, 4.93, 6.00 and 5.44 eV. Our DFT code is version 0.2.0, and VASP is version 6.6.1, in our patched build r10. PET-MAD gives forces in two ways, as the gradient of its energy and by a quicker direct prediction, which needn't agree with it. This cell was quenched with the gradient, and the glasses in the method's own check against measurements with the direct forces. The optical permittivity is from r²SCAN in VASP.", "check_against_measurements": {"summary": "Barriers for holes were compared with 18 photoemission values from three groups, mostly of simple oxides on GaN. A change of insulator within one group's values was 0.63 eV off, against 1.03 eV for predicting no change, but among the metal oxides alone it was hardly better than predicting no change. Barriers for electrons failed the same check (1.6 eV off, no better than no change), and oxynitrides, the interface's own dipole and the other properties are unchecked.", "properties": {"barrier for holes": {"bar": "missed, with an error in a change of 0.63 eV, where 0.5 was allowed and predicting no change gives 1.03", "least_change_taken_as_resolved": "0.65 eV"}}, "failed": {"barrier for electrons": "an error in a change of 1.63 eV, against a bar of 0.50 and 1.60 for predicting no change"}}, "known_limit": "Against 12 measured cases on GaN and SiC, ten of this method's conduction edges were within about 0.8 eV, as often high as low. MgO's was about 3 eV too low, and that of an oxide of Al and Ti 1.5 eV too high. So a change in the barrier for electrons between insulators was no better than predicting none.", "caveats": ["By our own rule, a cell is partly crystallised if its cations' strongest Bragg peak is over half a perfect crystal's. Glassy ones have 0.15 to 0.4 of it, and some lie between.", "The hybrid's gaps of these glasses can miss those of real films by about 2 eV either way. Silica's is 9.9 eV against a measured 8.9 (Afanas'ev and Stesmans, 2000), and MgO's barriers on GaN are 2.3 eV for holes and 0.1 for electrons, against a measured 1.2 and 2.8 (Supardan and colleagues, 2019)."], "quench_ps": 13.8, "partly_crystallised": false, "density_g_cm3": 4.134, "optical_permittivity_zz": 3.548, "gap_ev": {"r2scan": 3.857, "hse06": 4.935, "dielectric_dependent_pbe0": 6.003, "dielectric_dependent_pbe0_with_vibrations": 5.803}, "cations": {"Ga": {"anions_around": 4.167, "median_bond_angstrom": 1.856}, "Nb": {"anions_around": 5.333, "median_bond_angstrom": 1.919}}, "largest_force_left_ev_angstrom": 0.05, "structure_from_learned_potential": {"lattice_angstrom": [[11.839, 0.0, 0.0], [0.0, 11.839, 0.0], [0.0, 0.0, 11.839]], "sites_fractional": [["O", 0.3663, 0.1684, 0.3555], ["Ga", 0.4068, 0.8475, 0.3274], ["O", 0.4524, 0.6883, 0.0514], ["O", 0.5652, 0.0753, 0.5063], ["Nb", 0.2794, 0.0863, 0.2323], ["Ga", 0.3308, 0.2661, 0.0113], ["O", 0.565, 0.5456, 0.8985], ["O", 0.7408, 0.7249, 0.2582], ["Ga", 0.9994, 0.439, 0.1862], ["O", 0.1732, 0.5437, 0.744], ["O", 0.9425, 0.7102, 0.621], ["O", 0.147, 0.6765, 0.1648], ["Nb", 0.7138, 0.0802, 0.055], ["O", 0.1867, 0.0592, 0.8107], ["O", 0.776, 0.1991, 0.3928], ["O", 0.7335, 0.3896, 0.3386], ["Ga", 0.7136, 0.0675, 0.4466], ["Ga", 0.1806, 0.1469, 0.6815], ["O", 0.4551, 0.3641, 0.0232], ["O", 0.3826, 0.7219, 0.7732], ["O", 0.0293, 0.1282, 0.6327], ["O", 0.9289, 0.7456, 0.1159], ["O", 0.9646, 0.6894, 0.3865], ["O", 0.8733, 0.5338, 0.2204], ["O", 0.5695, 0.6479, 0.6439], ["Ga", 0.1529, 0.9155, 0.7289], ["Nb", 0.2439, 0.5826, 0.2384], ["O", 0.8299, 0.1138, 0.1678], ["O", 0.3329, 0.7066, 0.3129], ["O", 0.6948, 0.9393, 0.3635], ["O", 0.3446, 0.9481, 0.4396], ["O", 0.1291, 0.8283, 0.4533], ["O", 0.8263, 0.0311, 0.5438], ["Nb", 0.5265, 0.8386, 0.0765], ["Nb", 0.442, 0.5439, 0.9931], ["Nb", 0.8095, 0.258, 0.2281], ["O", 0.2173, 0.3216, 0.4459], ["O", 0.1602, 0.7586, 0.6771], ["O", 0.734, 0.7406, 0.5015], ["O", 0.1195, 0.4772, 0.2855], ["Nb", 0.4267, 0.0287, 0.5548], ["O", 0.802, 0.3524, 0.1007], ["Ga", 0.6074, 0.4738, 0.308], ["O", 0.2218, 0.3419, 0.9338], ["O", 0.3646, 0.1538, 0.6357], ["O", 0.2931, 0.2257, 0.155], ["O", 0.9607, 0.378, 0.4772], ["O", 0.6426, 0.2118, 0.1623], ["Nb", 0.4506, 0.7431, 0.6362], ["Ga", 0.0397, 0.6488, 0.0492], ["O", 0.4557, 0.9134, 0.6543], ["Nb", 0.2876, 0.9998, 0.9415], ["Nb", 0.809, 0.3497, 0.4901], ["Ga", 0.5521, 0.3309, 0.1387], ["O", 0.1829, 0.2993, 0.6979], ["O", 0.534, 0.8107, 0.236], ["Nb", 0.6561, 0.7889, 0.3746], ["Nb", 0.8689, 0.7887, 0.7455], ["O", 0.3287, 0.5175, 0.1318], ["Ga", 0.4528, 0.2824, 0.6645], ["O", 0.5829, 0.232, 0.725], ["O", 0.3925, 0.388, 0.7555], ["Nb", 0.2208, 0.6859, 0.8102], ["Nb", 0.2421, 0.4072, 0.7938], ["O", 0.334, 0.4931, 0.3676], ["O", 0.1595, 0.0556, 0.3306], ["O", 0.783, 0.2671, 0.6209], ["Nb", 0.0569, 0.7015, 0.5119], ["Ga", 0.8147, 0.8005, 0.0206], ["O", 0.8008, 0.959, 0.0106], ["O", 0.1276, 0.5635, 0.5038], ["Ga", 0.1842, 0.9671, 0.4536], ["O", 0.4935, 0.3621, 0.2842], ["O", 0.7503, 0.484, 0.5459], ["O", 0.9594, 0.3037, 0.2499], ["Nb", 0.7233, 0.2534, 0.7862], ["Ga", 0.8887, 0.6837, 0.2553], ["O", 0.5682, 0.5975, 0.3858], ["Ga", 0.716, 0.5527, 0.8611], ["Ga", 0.1042, 0.4249, 0.4371], ["Ga", 0.7699, 0.5035, 0.1044], ["O", 0.2168, 0.0245, 0.0767], ["O", 0.9949, 0.9154, 0.7204], ["O", 0.7894, 0.597, 0.9873], ["O", 0.7676, 0.6479, 0.7449], ["Ga", 0.4181, 0.6168, 0.4169], ["O", 0.6165, 0.4838, 0.1478], ["O", 0.4132, 0.9055, 0.9799], ["Nb", 0.9035, 0.0486, 0.6752], ["O", 0.5033, 0.7976, 0.4522], ["O", 0.211, 0.0045, 0.6025], ["O", 0.3198, 0.5554, 0.8983], ["O", 0.6899, 0.1792, 0.9304], ["Ga", 0.715, 0.6217, 0.5973], ["O", 0.7447, 0.4024, 0.8208], ["O", 0.3728, 0.961, 0.2221], ["O", 0.2303, 0.8613, 0.8553], ["O", 0.6579, 0.7866, 0.016], ["O", 0.7809, 0.9091, 0.7255], ["O", 0.3524, 0.6601, 0.55], ["O", 0.3665, 0.1367, 0.9328], ["Nb", 0.3681, 0.3253, 0.3952], ["O", 0.846, 0.1414, 0.7878], ["O", 0.9012, 0.7736, 0.8939], ["O", 0.1167, 0.6864, 0.9226], ["O", 0.5894, 0.9933, 0.0901], ["O", 0.4589, 0.3381, 0.5198], ["O", 0.0301, 0.4966, 0.0505]]}, "structure_after_r2scan": {"lattice_angstrom": [[11.958, 0.01, -0.047], [0.01, 11.621, 0.099], [-0.047, 0.099, 11.791]], "sites_fractional": [["O", 0.3693, 0.1523, 0.3646], ["Ga", 0.4078, 0.8401, 0.3274], ["O", 0.4444, 0.6905, 0.0532], ["O", 0.5658, 0.0799, 0.4972], ["Nb", 0.283, 0.0785, 0.225], ["Ga", 0.3328, 0.2711, 0.011], ["O", 0.5648, 0.5509, 0.9031], ["O", 0.7397, 0.7177, 0.2571], ["Ga", 0.9979, 0.4402, 0.1833], ["O", 0.168, 0.5505, 0.7466], ["O", 0.9443, 0.7057, 0.6276], ["O", 0.147, 0.6827, 0.1688], ["Nb", 0.7163, 0.0753, 0.0562], ["O", 0.1867, 0.066, 0.801], ["O", 0.7845, 0.1966, 0.3936], ["O", 0.7336, 0.3896, 0.3433], ["Ga", 0.7135, 0.0661, 0.4454], ["Ga", 0.1711, 0.1539, 0.6689], ["O", 0.4583, 0.3658, 0.0243], ["O", 0.3851, 0.7288, 0.7689], ["O", 0.019, 0.136, 0.6317], ["O", 0.9275, 0.7493, 0.1237], ["O", 0.9612, 0.6833, 0.3977], ["O", 0.8761, 0.5332, 0.2275], ["O", 0.5767, 0.6566, 0.648], ["Ga", 0.1539, 0.9203, 0.7196], ["Nb", 0.2419, 0.5796, 0.2353], ["O", 0.8339, 0.11, 0.1653], ["O", 0.334, 0.699, 0.3138], ["O", 0.6979, 0.9406, 0.3555], ["O", 0.3379, 0.9387, 0.433], ["O", 0.1264, 0.8222, 0.4496], ["O", 0.8187, 0.0241, 0.5492], ["Nb", 0.5209, 0.8441, 0.0778], ["Nb", 0.4399, 0.5465, 0.9933], ["Nb", 0.8117, 0.254, 0.2293], ["O", 0.2178, 0.3092, 0.4434], ["O", 0.1604, 0.7616, 0.6729], ["O", 0.7354, 0.7416, 0.4993], ["O", 0.1194, 0.4728, 0.2838], ["Nb", 0.4243, 0.0366, 0.5361], ["O", 0.7993, 0.358, 0.1041], ["Ga", 0.6042, 0.4687, 0.3143], ["O", 0.2215, 0.3448, 0.933], ["O", 0.3653, 0.1559, 0.6261], ["O", 0.3078, 0.2252, 0.1585], ["O", 0.9634, 0.3731, 0.476], ["O", 0.6478, 0.21, 0.1665], ["Nb", 0.4548, 0.7475, 0.6316], ["Ga", 0.04, 0.6613, 0.0506], ["O", 0.4503, 0.921, 0.6415], ["Nb", 0.2876, 0.0074, 0.9328], ["Nb", 0.8127, 0.351, 0.4923], ["Ga", 0.5549, 0.329, 0.1407], ["O", 0.1786, 0.3071, 0.6905], ["O", 0.5346, 0.8037, 0.2375], ["Nb", 0.6564, 0.7886, 0.3716], ["Nb", 0.8805, 0.7875, 0.7549], ["O", 0.3216, 0.5141, 0.1253], ["Ga", 0.4511, 0.2833, 0.6651], ["O", 0.5818, 0.2377, 0.7279], ["O", 0.3876, 0.3917, 0.7503], ["Nb", 0.227, 0.6917, 0.8124], ["Nb", 0.239, 0.4115, 0.7904], ["O", 0.3313, 0.4834, 0.3633], ["O", 0.1601, 0.0512, 0.3164], ["O", 0.7826, 0.2634, 0.6231], ["Nb", 0.0594, 0.6956, 0.5194], ["Ga", 0.8058, 0.7837, 0.0234], ["O", 0.794, 0.9485, 0.012], ["O", 0.1309, 0.5556, 0.5052], ["Ga", 0.1815, 0.9627, 0.4439], ["O", 0.4945, 0.3528, 0.2866], ["O", 0.7594, 0.4873, 0.5507], ["O", 0.9606, 0.3001, 0.245], ["Nb", 0.7222, 0.2554, 0.7884], ["Ga", 0.8897, 0.6853, 0.264], ["O", 0.564, 0.592, 0.3923], ["Ga", 0.714, 0.5565, 0.868], ["Ga", 0.1067, 0.417, 0.4357], ["Ga", 0.7654, 0.5099, 0.1183], ["O", 0.2201, 0.0311, 0.071], ["O", 0.9967, 0.9192, 0.7228], ["O", 0.7793, 0.6083, 0.9988], ["O", 0.7724, 0.6492, 0.7527], ["Ga", 0.4149, 0.6037, 0.4196], ["O", 0.6131, 0.4857, 0.154], ["O", 0.4115, 0.9123, 0.9751], ["Nb", 0.8983, 0.0513, 0.6781], ["O", 0.5081, 0.802, 0.4532], ["O", 0.2016, 0.0128, 0.5897], ["O", 0.3218, 0.5577, 0.8918], ["O", 0.6886, 0.1784, 0.9325], ["Ga", 0.7213, 0.6261, 0.6037], ["O", 0.7455, 0.4053, 0.8279], ["O", 0.3763, 0.9514, 0.212], ["O", 0.2344, 0.8671, 0.8473], ["O", 0.6463, 0.7893, 0.014], ["O", 0.7858, 0.9049, 0.738], ["O", 0.3588, 0.6542, 0.5518], ["O", 0.367, 0.1451, 0.9248], ["Nb", 0.3685, 0.3154, 0.3947], ["O", 0.8435, 0.1402, 0.7947], ["O", 0.9097, 0.7647, 0.9052], ["O", 0.1291, 0.6944, 0.929], ["O", 0.5878, 0.9958, 0.0958], ["O", 0.4578, 0.3409, 0.518], ["O", 0.0276, 0.5059, 0.0494]]}, "run_times": ["r²SCAN and HSE06 on the channel's crystal in our DFT code (4 atoms): 11 s on 16 vCPUs (Intel Xeon).", "melt and quench of the insulator on the channel with PET-MAD, 10 runs (291 atoms): 817 to 1,413 s each on 16 vCPUs (AMD EPYC, Intel Xeon).", "r²SCAN relaxation of the stack in our DFT code, 10 runs (381 atoms): 419 to 1,259 s each on 16 vCPUs (AMD EPYC, Intel Xeon).", "melt, quench and vibrations of the glass with PET-MAD, on its energy's gradient, 6 runs (108 atoms): 2,719 to 3,807 s each on 4 vCPUs (AMD EPYC).", "r²SCAN relaxation of the glass in our DFT code, 6 runs (108 atoms): 128 to 1,104 s each on 16 vCPUs (AMD EPYC, Intel Xeon).", "levels of the glass in our DFT code, once with HSE06 and twice with dielectric-dependent PBE0, 6 runs (108 atoms): 348 to 615 s each on 16 vCPUs (AMD EPYC, Intel Xeon)."]}